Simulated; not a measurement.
{"formula": "BOS", "space_group": "P1", "property": "spin–orbit splittings at the band edges", "method": {"name": "r²SCAN with spin–orbit coupling", "program": "dft", "known_error": "In our tests on 11 semiconductors with no atom heavier than tellurium, r²SCAN's split-off energies were typically 5% under the measured ones (in Carrier and Wei, arXiv:cond-mat/0403409), while its gaps are usually too narrow, and its spin splittings have had only one test against measurement (Sakano et al., arXiv:1205.3005)."}, "notes": ["The bands, and so the gap, were made self-consistent with spin–orbit coupling, with no atom moved.", "Coordinates of k are in the reciprocal axes of the conventional cell.", "The remaining notes are on the crystal's structure and ground state.", "The gap in r²SCAN+rVV10 is typically 20 to 30% too narrow, by our tests."], "structure": {"cell": {"a": 4.813, "b": 4.679, "c": 4.582, "alpha": 97.97, "beta": 90.91, "gamma": 119.95}, "sites": [["B", "1a", 0, 0, 0], ["B", "1a", 0.4852, 0.9869, 0.0097], ["O", "1a", 0.3046, 0.1169, 0.1315], ["O", "1a", 0.7969, 0.1023, 0.1164], ["S", "1a", 0.2837, 0.6458, 0.6926], ["S", "1a", 0.8724, 0.684, 0.6637]], "relaxed_in": "r²SCAN+rVV10", "starting_structure": "a calculated one from the Alexandria database"}, "values": {"r²SCAN_gap_without_the_coupling_eV": 1.34, "r²SCAN_gap_with_the_coupling_eV": 1.34, "valence_top_at": "zone-boundary point k = (0, 0.5, 0)", "conduction_bottom_at": "near k = (−0.51, 0.05, 0.11)", "valence_spin_splitting_meV": 0, "valence_spin_splitting_coefficient_α_eV_Å": "under 0.05", "conduction_spin_splitting_meV": 1}, "ground_state": {"method": "r²SCAN+rVV10", "program": "dft", "energy_above_hull_meV_per_atom": 87, "magnetic_order": "none"}, "notes_on_the_results": {"notes": ["Without the coupling, neither edge is a threefold level that lies clear of the other bands, so no split-off energy is given.", "Spins at the valence edge: the band's two branches lie within 1 meV of each other. Near the zone-boundary point k = (0, 0.5, 0) they have no splitting that is linear in k, or one with a coefficient under 0.05 eV Å. The fit gives about 0.006, which is too small to be resolved here.", "Spins at the conduction edge: the band's two branches lie 1.0 meV apart. The edge lies 0.182 Å⁻¹ from the zone-boundary point k = (0.5, 0, 0), where time reversal makes them meet, and under 1 meV lower than the band there. Near that point they part by 2αk, with α of 0.06 eV Å roughly along [1 0 0] and next to nothing across it. But the edge lies in a direction in which they part far less, so it has been moved by something else, and no linear coefficient describes it."]}, "run_times": {"this_property": ["r²SCAN single point, 2 runs (6 atoms): 8 s (5×5×5 k-mesh) and 19 s (448 k-points) on 4 vCPUs (AMD EPYC).", "r²SCAN single point with band energies, 4 runs (6 atoms, 5×5×5 k-mesh): from 7 s (bands at 15 k-points) to 18 s (bands at 364 k-points) on 4 vCPUs (AMD EPYC), summing to 47 s.", "r²SCAN+SOC single point with band energies (6 atoms, 5×5×5 k-mesh, with a search for the band edges over many further k-points): 12 s on 16 vCPUs (AMD EPYC).", "Together these used 8.1 vCPU-minutes."]}}